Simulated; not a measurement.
{"property": "capture of carriers at a defect's level", "host": "monoclinic HfO₂", "formula": "HfO2", "space_group": "P2_1/c", "defect": "As on a site of O", "symbol": "As_O", "level": "(+1/0)", "lies_on": "site 2 of O's 2 kinds (3 Hf at a mean 2.08 Å in the crystal)", "series": ["Capture at the levels of As_O in monoclinic HfO₂", "Capture at the (+1/0) level of As_O in monoclinic HfO₂, alone and with a neighbouring defect", "Capture at the (+1/0) level of defects on a site of O in monoclinic HfO₂", "Capture at the (+1/0) level of As on an anion's site, in several hosts"], "method": "Every value is calculated by DFT, and not measured, in our plane-wave PAW DFT code. Each is under its method's name: the screened hybrid HSE06; DD-r²SCAN, which is r²SCAN with a share of 1/ε∞ = 0.22 of unscreened exact exchange; the middle-range hybrid HISS; or plain r²SCAN, whose gap is too narrow. The cell has 144 sites, on r²SCAN's lattice, with one mean-value k-point and smooth cutoffs centred on 510 eV (HSE06 and HISS) and 540 eV (DD-r²SCAN and r²SCAN). Each charge's start came from a search of many sites, shapes and spins in r²SCAN and HSE06. HSE06 relaxed those starts. To find two states that a downhill path joins, one charge's structure is then given the other charge and relaxed. Each method relaxed both states at those spins, and followed each along the line through the minima, with closed shells kept unpolarised. Lower electronic states were searched for at both minima's structures, and not at the other points. The points take a looser SCF tolerance than the default, which moved a test's energy by under 0.2 meV. Where the carrier leaves its orbital on the defect, the difference of the two curves is extended as a straight line. Levels have Kumagai and Oba's correction (Phys. Rev. B 89, 195205), and count from that method's own band edges. The ions beyond the cell are added, as a second vibration that a point charge displaces, to the relaxation energies, Huang–Rhys factors, light, barriers and cross-sections. Cross-sections follow Alkauskas, Yan and Van de Walle (Phys. Rev. B 90, 075202), on each method's anharmonic curves. All take HSE06's electron–phonon coupling with the bands within 26 meV of the edge, uncorrected for the cell's charge, and a point charge's Sommerfeld factor at HSE06's harmonic mean mass. That analysis is by our own code. There is no spin–orbit coupling, dispersion term, vibrational entropy or narrowing of the gap by vibrations.", "lab_check": {"result": "This kind missed most of the marks that were set before it was compared with measurements. Only its levels passed. The figures are HSE06's, mostly for Si, Ge and GaN, and no gate oxide or silicon nitride was checked.", "levels": "Passed in HSE06 and DD-r²SCAN, and missed in the other two. 55 of 57 were found, and missed by 0.13 eV on average (10% of the gap), and by up to 0.67. DD-r²SCAN's missed by 0.13, HISS's by 0.18 and r²SCAN's by 0.28. Differences within a host missed by 0.14 eV, which is 90% of their mean size, though those over 0.2 eV had the right sign in 93% of pairs. The only three in oxides (Ga₂O₃ and ZnO) were all about 0.4 eV too shallow (34 to 71% of their depth). HSE06's gaps of GaN and AlN are 8% too narrow, and the other hybrids' 5 to 16% too wide. Oxides' gaps may be further off.", "relaxation_energies": "Missed. 20 were too large by 0.17 eV on average (53% of the measured mean), as an offset and not a factor, and the other hybrids' were larger still. In GaN about 0.07 eV of that comes from how the measured ones are defined. Changes within a host were good to 28%, and those over 0.1 eV had the right sign in 96% of pairs. Ten phonon energies were 37% too low, largely as they leave out the ions beyond the cell.", "light": "Missed. All 16 energies were too low, by 0.45 eV on average (17%; DD-r²SCAN's missed by 12% and HISS's by 11%) and by up to 1.3 in ZnO, though changes over 0.2 eV within a host all had the right sign. Ten widths in GaN were within 11% on average, but their order was unreliable.", "cross_sections": "Missed badly. 30 of 44 got a value. The 16 that release under three times their relaxation energy were off by a median factor of 10, and by up to 10⁵. The other 14 were off by a median factor of about 6,000, and by up to 10¹⁰ or more, nearly all too low, as were all 7 at attractive centres.", "barriers": "Missed. The cross-sections' own had a value for only 11, which missed by 0.02 eV on average, or as much as their size. Of the 16 classical barriers on the curves, 8 were under 0.1 eV, and the rest were 0.12 to 2.3 eV. So a high barrier or a small cross-section here doesn't show that the real capture is slow."}, "known_error": "A random sample, of 69 levels of 25 defects, was repeated in HSE06 in a cell about twice as large, at one k-point. In gaps over 2 eV the levels moved by 0.3% of the gap on average, the relaxation energies by 1.5% of their mean and the barriers by 5% of theirs. In narrower gaps those were 1.3%, 7% and 27%, the last mostly in a few cases. Cross-sections typically moved under twofold, but at worst by over 10⁵ (in Ge). By the later, fuller set of those repeats, about one in nine distances between the minima, and one in seven Huang–Rhys factors, moved by 10% or more. Searching 26 crossings in all coordinates changed their barriers by about 20% of their mean, and lowered 5 by over 0.1 eV. In a small cell, VASP's HSE06 repeated 172 sums of the two relaxation energies to 0.3% of their mean in the wider gaps, and to 0.5% in the narrower. In one more it ended in another electronic state, and was 55% higher. A barrier that rests on an extended curve is rough. Searching 47 defects again, with three times the random moves, found a state that was over 0.1 eV lower at 5 of their 154 stable charges (3%), all in oxides.", "definitions": "Q is the mass-weighted distance along the straight line from the higher charge's minimum (x = 0) to the lower's (x = 1). A charge's relaxation energy is its energy at the other's structure above its own minimum. Its phonon energy is from the cell's curvature along Q about that minimum, and its Huang–Rhys factor counts the phonons in its relaxation. A barrier on the curves is the least classical energy at which the two states meet, with the carrier at its band's edge. Tunnelling or a crossing off the line can make a real activation energy far lower, and a repulsive centre's field adds to it. Marcus's is (released − λ)²/4λ, for the mean relaxation energy λ, where the two are within twofold. A capture is inverted if it releases more than the final charge's relaxation energy. Light's energies are vertical ones, between the level and that band's edge. They're given where they lie in the gap and both charges keep the carrier on the defect, and don't show that it glows. A width is at half height, for a Gaussian. It takes one vibration along the line for all those in the cell, and so is narrower than they would give wherever soft and stiff ones both take part. A cross-section is for direct capture by many phonons alone, into one final structure, and is the coefficient over √(3kT/m), with the density-of-states mass. It leaves out capture through excited or hydrogen-like states, other vibrations, Auger capture and light, so a real one can be far larger. The carrier is taken to be in its band, though many oxides trap holes by themselves. A host's atom between the sites, with an empty site beside it, has sometimes just swung aside by about 1 Å, with its bonds whole. A small v is a vacancy.", "notes_with_values_in_HSE06_unless_they_name_another_method": ["In this host HSE06 traps a hole with no defect, about 0.11 eV from its band's edge. So a defect binds one only by as much as its level is deeper than that.", "Some of these results are doubtful; see the notes after them."], "band_gap_eV": {"HSE06": 5.72, "DD-r²SCAN": 6.58, "HISS": 6.58, "r²SCAN": 4.59}, "level_above_valence_band_eV": {"HSE06": 3.63, "DD-r²SCAN": 3.97, "HISS": 4.22, "r²SCAN": 2.74}, "distance_between_the_minima_u½Å": {"HSE06": 5.23, "DD-r²SCAN": 5.35, "HISS": 5.28, "r²SCAN": 5.27}, "longest_move_of_an_atom_Å": {"HSE06": 0.48, "DD-r²SCAN": 0.49, "HISS": 0.49, "r²SCAN": 0.48}, "part_of_each_relaxation_energy_from_ions_beyond_the_cell_eV": 0.28, "states": [{"charge": 1, "net_spin_μB": 0, "structure_in_HSE06": "One As lies between the sites, with 2 O at 1.96 to 2.49 Å and 3 Hf at 2.51 to 2.60 Å. A 3-fold site of O is empty, 1.31 Å from the As.", "relaxation_energy_eV": {"HSE06": 1.7, "DD-r²SCAN": 1.79, "HISS": 1.88, "r²SCAN": 1.53}, "phonon_energy_meV": {"HSE06": 31, "DD-r²SCAN": 32, "HISS": 33, "r²SCAN": 29}, "Huang_Rhys_factor": {"HSE06": 49.0, "DD-r²SCAN": 51.0, "HISS": 52.0, "r²SCAN": 46.0}}, {"charge": 0, "net_spin_μB": 1, "structure_in_HSE06": "One As lies between the sites, with 4 Hf at 2.46 to 2.79 Å and 8 O at 2.60 to 3.02 Å. Only an atom's twelve nearest neighbours are counted, and others may be as near as the last.", "relaxation_energy_eV": {"HSE06": 1.75, "DD-r²SCAN": 1.88, "HISS": 1.92, "r²SCAN": 1.69}, "phonon_energy_meV": {"HSE06": 21, "DD-r²SCAN": 21, "HISS": 22, "r²SCAN": 21}, "Huang_Rhys_factor": {"HSE06": 73.0, "DD-r²SCAN": 78.0, "HISS": 79.0, "r²SCAN": 71.0}}], "electron_capture": {"reaction": "As_O(+1) + e⁻ → As_O(0)", "centre": "attractive", "energy_released_eV": {"HSE06": 2.09, "DD-r²SCAN": 2.61, "HISS": 2.36, "r²SCAN": 1.85}, "barrier_rests_on_an_extended_curve_in": "HSE06, DD-r²SCAN, HISS and r²SCAN", "barrier_on_the_curves_eV": {"HSE06": 0.03, "HISS": 0.05, "r²SCAN": 0.01}, "Marcus's_barrier_eV": {"HSE06": 0.02, "DD-r²SCAN": 0.08, "HISS": 0.03, "r²SCAN": 0.01}, "emitted_light_eV": {"HSE06": 0.34, "DD-r²SCAN": 0.72, "HISS": 0.43, "r²SCAN": 0.16}, "its_width_at_0_K_eV": {"DD-r²SCAN": 0.51}, "absorbed_light_that_frees_the_carrier_eV": {"HSE06": 3.79, "DD-r²SCAN": 4.4, "HISS": 4.24, "r²SCAN": 3.37}, "doubts_on_the_cross_section": "With the coupling at As_O(+1) instead, HSE06 gives 5.7e-16 cm². A value over 2.7e-14 cm² passes what s-wave scattering allows at 300 K, so it only shows that the capture is very fast.", "direct_multiphonon_cross_section_at_300_K_cm²": {"HSE06": 6.5e-14, "DD-r²SCAN": 4.8e-15, "HISS": 4.1e-14, "r²SCAN": 1.3e-13}, "its_range_among_the_hybrids_in_decades": 1.1, "in_HSE06": {"coupling_eV_per_u½Å": 0.014, "coupling_taken_at": "As_O(0)", "Sommerfeld_factor_at_300_K": 10.0, "coefficient_at_300_K_cm³_per_s": 6.1e-07, "cross_section_cm²": {"150 K": 1.1e-13, "450 K": 4.8e-14}, "its_activation_energy_near_300_K_eV": -0.02}}, "hole_capture": {"reaction": "As_O(0) + h⁺ → As_O(+1)", "centre": "neutral", "energy_released_eV": {"HSE06": 3.63, "DD-r²SCAN": 3.97, "HISS": 4.22, "r²SCAN": 2.74}, "Marcus's_barrier_eV": {"HSE06": 0.53, "DD-r²SCAN": 0.62, "HISS": 0.71, "r²SCAN": 0.2}, "emitted_light_eV": {"HSE06": 1.93, "DD-r²SCAN": 2.18, "HISS": 2.34, "r²SCAN": 1.21}, "its_width_at_0_K_eV": {"HSE06": 0.46, "DD-r²SCAN": 0.46, "HISS": 0.47, "r²SCAN": 0.44}, "absorbed_light_that_frees_the_carrier_eV": {"HSE06": 5.38, "DD-r²SCAN": 5.86, "HISS": 6.14, "r²SCAN": 4.43}, "direct_multiphonon_cross_section_at_300_K_cm²": {"HSE06": "under 1e-24", "DD-r²SCAN": "under 1e-24", "HISS": "under 1e-24", "r²SCAN": 3.8e-19}, "in_HSE06": {"coupling_eV_per_u½Å": 0.017, "coupling_taken_at": "As_O(+1)", "Sommerfeld_factor_at_300_K": 1.0}}, "agreement_between_methods": {"the_level_lies": {"in the gap's upper half": "HSE06, DD-r²SCAN, HISS and r²SCAN"}, "the_lower_barrier_on_the_curves_is": {"the electron's": "HSE06, DD-r²SCAN, HISS and r²SCAN"}, "the_electron's_capture_is": {"inverted": "HSE06, DD-r²SCAN, HISS and r²SCAN"}, "the_hole's_capture_is": {"inverted": "HSE06, DD-r²SCAN, HISS and r²SCAN"}, "range_of_λ_among_the_hybrids_as_percent_of_its_mean": 10}, "atoms_in_HSE06": {"orbital_that_takes_the_carrier": "By Löwdin's projections at x = 0.5 and one k-point, which can make like atoms differ, it has 46% on As1 (mostly p), 12% on O1 (mostly p), 8% on Hf2 (mostly d) and 7% on Hf1 (mostly d), and 2% on the half of the atoms that is furthest from the defect.", "bonds_and_near_distances_that_change_most_Å_from_+1_to_0": ["O1–As1 1.958 → 2.644", "Hf1–As1 3.188 → 2.795", "Hf4–As1 2.602 → 2.770", "Hf4–O1 2.206 → 2.066", "O8–Hf4 2.162 → 2.289", "O7–Hf5 2.322 → 2.223"], "columns": "atom | place at x = 0, in Å from the defect's middle | move to x = 1, in Å | moments at x = 0 and 1, in μB | Bader charges likewise", "nearest_atoms": ["As1 | -0.10 0.26 0.59 | -0.05 -0.02 -0.35 | 0.00 0.50 | -0.36 -0.90", "O1 | -0.30 -1.16 1.93 | -0.22 -0.27 0.33 | 0.00 0.06 | -1.31 -1.35", "Hf1 | -0.66 0.42 -2.54 | 0.04 0.00 0.03 | 0.00 0.05 | 2.73 2.67", "Hf2 | -1.25 -1.99 0.12 | -0.03 -0.01 0.07 | 0.00 0.09 | 2.61 2.59", "Hf3 | 2.16 0.87 -0.31 | -0.01 0.04 -0.01 | 0.00 0.02 | 2.60 2.58", "O2 | 1.12 1.37 -2.13 | 0.05 0.05 -0.08 | 0.00 0.01 | -1.37 -1.37", "O3 | -2.11 -0.80 -1.52 | -0.07 0.00 -0.01 | 0.00 0.00 | -1.42 -1.42", "O4 | 0.81 2.55 0.26 | 0.07 0.07 0.01 | 0.00 0.04 | -1.35 -1.35", "Hf4 | -1.55 0.47 2.75 | 0.09 -0.10 -0.07 | 0.00 0.00 | 2.69 2.71", "O5 | 0.52 -1.13 -3.11 | 0.01 0.01 -0.02 | 0.00 0.00 | -1.37 -1.37", "O6 | 0.63 -2.82 0.33 | -0.03 0.02 0.04 | 0.00 0.02 | -1.37 -1.37", "O7 | -1.66 1.90 -1.26 | -0.05 0.07 -0.05 | 0.00 0.07 | -1.41 -1.41", "O8 | -2.60 1.93 3.95 | 0.01 0.00 -0.03 | 0.00 0.00 | -1.40 -1.40", "O9 | 0.22 -3.70 2.98 | 0.06 -0.14 -0.02 | 0.00 0.00 | -1.36 -1.36", "Hf5 | -2.86 2.98 -2.92 | 0.01 0.00 0.00 | 0.00 0.01 | 2.77 2.77"]}, "curves_in_HSE06": {"columns": "x | Q in u½Å | the cell's energy in eV above its own minimum, of As_O(+1) | of As_O(0). Brackets mark a point that the curve leaves out, as one charge's electrons are changing their state there or before it, and a dash one that wasn't obtained.", "points": ["-0.68 | -3.56 | 2.664 | –", "-0.54 | -2.83 | 1.454 | –", "-0.39 | -2.02 | 0.639 | –", "-0.25 | -1.32 | 0.239 | (2.193)", "0.00 | 0.00 | 0.000 | 1.466", "0.25 | 1.31 | 0.152 | 0.822", "0.50 | 2.61 | 0.500 | 0.357", "0.75 | 3.92 | 0.939 | 0.088", "1.00 | 5.23 | 1.416 | 0.000", "1.31 | 6.87 | 2.079 | 0.148", "1.63 | 8.50 | 2.920 | 0.630", "1.91 | 9.98 | 3.976 | 1.433", "2.19 | 11.43 | (5.394) | 2.636"]}, "host_crystal": {"primitive_cell_Å": ["5.1136 0.0000 -0.0068", "0.0000 5.1816 0.0000", "-0.8647 0.0000 5.2237"], "supercell_matrix": [[-1, 2, -1], [1, 2, 1], [2, -1, -1]], "nearest_image_Å": 12.4, "means_over_directions_in_r²SCAN": {"optical_permittivity": 4.55, "static_permittivity": 17.6, "mean_longitudinal_optical_phonon_meV": 83}, "masses_of_one_band_and_valley_in_HSE06": {"electron": {"density_of_states": 1.6, "harmonic_mean": 1.3}, "hole": {"density_of_states": 3.1, "harmonic_mean": 2.7}}}, "notes_on_the_results": {"notes_with_values_in_HSE06_unless_they_name_another_method": ["In As_O(+1), As has left its site.", "At the other charge's structure As_O(+1) has a lower electronic state than the one whose values are given: by 0.12 eV in DD-r²SCAN (net spin 0 μB), 0.07 eV in HISS (net spin 0 μB) and 0.06 eV in r²SCAN (net spin 0 μB).", "As_O(0) is never the lowest charge (a negative U), by at least 0.08 eV: +1 and -1 are equal at 3.55 eV from the valence band's edge."]}, "run_times": ["HSE06 relaxation and search for lower electronic states in our DFT code, 3 runs (144 atoms): 30 to 32 s each on one H200.", "HSE06 in our DFT code: both charges' relaxations, the points of both curves, and the searches for lower electronic states (144 atoms): 244 s on one H200.", "HSE06 relaxation of the perfect supercell, and band edges in the primitive cell, in our DFT code (144 atoms): 19 s on one H200.", "HSE06 electron–phonon couplings with the band edges in our DFT code (144 atoms): 167 s on one H200.", "DD-r²SCAN in our DFT code: both charges' relaxations, the points of both curves, and the searches for lower electronic states (144 atoms): 311 s on one H200.", "DD-r²SCAN relaxation of the perfect supercell, and band edges in the primitive cell, in our DFT code (144 atoms): 17 s on one H200.", "HISS in our DFT code: both charges' relaxations, the points of both curves, and the searches for lower electronic states (144 atoms): 368 s on one H200.", "HISS relaxation of the perfect supercell, and band edges in the primitive cell, in our DFT code (144 atoms): 49 s on one H200.", "r²SCAN in our DFT code: both charges' relaxations, the points of both curves, and the searches for lower electronic states (144 atoms): 1,410 s on 32 vCPUs (AMD EPYC).", "r²SCAN relaxation of the perfect supercell, and band edges in the primitive cell, in our DFT code (144 atoms): 20 s on 32 vCPUs (AMD EPYC)."]}